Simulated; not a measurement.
{"material": "monolayer PtTe₂ on Sn(100)", "family": "contacts to monolayer semiconductors", "design": {"channel": "1T-PtTe2", "contact": "Sn", "face": null}, "system": "monolayer PtTe₂ on Sn(100)", "channel": "PtTe₂", "contact": "Sn", "contact_structure": "white tin", "contact_face": "(100)", "method": "One unstrained sheet on a slab of the contact, relaxed in r²SCAN+rVV10 by our DFT code, with 0.1 eV of Gaussian smearing, from a structure that the learned potential PET-MAD had chosen and relaxed. The Fermi level and the electrostatic potential are from r²SCAN+rVV10 single points in our DFT code. The work of separation is from r²SCAN+rVV10 single points on the whole and its two parts, in our DFT code. The free sheet's HSE06 band edges, from our DFT code, with corrections for spin–orbit coupling and the k-mesh from r²SCAN+rVV10 in VASP 6.6.1 (our patched build), are placed by the electrostatic potential at the sheet's innermost atoms. The values are the cells' weighted mean. The sheet can shift the work function even of this contact's underside, so that is taken from a single point on each bare slab, with the contact's atoms left in place, in r²SCAN+rVV10 in our DFT code. The change in the vacuum level is counted from that bare underside too, so it includes any change that the sheet makes by moving the contact's top atoms.", "check_against_measurements": {"summary": "Against published spectra of 18 monolayers on clean conductors (such as those of Bruix et al.), hole barriers were 0.20 eV off (root mean square, and 0.64 at worst), and the change from one channel to another 0.13 eV off, while three monolayer transistors' electron barriers (Xing et al. and Liu et al.) were 0.16 to 0.63 eV under the calculated ones. The change from one contact to another is much less sure: in those spectra it was 0.23 eV off, no better than predicting no change (0.20), and in devices, mostly of thicker flakes that were calculated as one sheet, it was 0.34 eV off against 0.42, a gain that rests on one laboratory's series, with only 5 of 14 large calculated changes measured at half their size or more. One more measured contact gave no result, as its relaxation didn't settle. A later comparison, with one spectrum each of MoSSe, WSSe, PtTe₂, phosphorene, arsenene and PbI₂ (such as that of Sakano et al.), was worse: their hole barriers were 0.38 eV off (0.73 for phosphorene), and a change of channel 0.41 eV, against 0.73 for predicting none. Beyond those, only the dichalcogenides of Mo and W, PtSe₂, InSe and GaSe were compared. The other properties, the metallic compounds and most of the other contacts weren't.", "properties": {"electron barrier": {"bar": "missed, with an error of 0.23 eV in a change of contact in spectra, against 0.20 for predicting no change, though it met the bar in devices and, over all the spectra, for a change of channel", "least_change_taken_as_resolved": "0.45 eV"}, "hole barrier": {"bar": "missed, with an error of 0.23 eV in a change of contact in spectra, against 0.20 for predicting no change, though it met the bar in devices and, over all the spectra, for a change of channel", "least_change_taken_as_resolved": "0.45 eV"}}, "failed": {"a barrier's change between two contacts, against spectra": "an error in a change of 0.23 eV, against a bar of 0.40 and 0.20 for predicting no change, though it beat that against devices"}}, "limits": "This is an ideal, clean and static contact to an undoped sheet, unlike a metal that is evaporated straight onto one. The free sheet's edges are moved rigidly, which leaves out the contact's screening of the gap and the mixing of their states. Barriers read from transistors can be far lower. Only pure Fe, Co and Ni have spin, and no charge density wave is looked for, though a contact's free top layer can relax into one. A thin slab's work function and the change in its vacuum level swing with its thickness, and the sheet can settle differently on each slab. Here the two slabs' changes are 0.19 eV apart (4.4% of the work function).", "definitions": "The electron barrier is the sheet's conduction edge less the Fermi level, and the hole barrier the Fermi level less its valence edge. The spacing is between the two facing planes of atoms. The work of separation parts the two without letting either relax.", "free_sheet": {"structure": "1T", "lattice_A": [3.959, 3.959], "ionisation_energy_eV": 4.578, "electron_affinity_eV": 3.926}, "values": {"electron_barrier_eV": null, "hole_barrier_eV": null, "work_function_of_slab_underside_eV": 4.202, "vacuum_level_change_on_adding_sheet_eV": 0.322, "rigid_work_of_separation_J_per_m2": 0.554, "spacing_between_outer_planes_A": 3.044}, "cells": [{"contact_thickness": "4 planes", "contact_strains": [0.0244, -0.0251], "area_A2": 203.57, "weight": 0.5, "values": {"electron_barrier_eV": null, "hole_barrier_eV": null, "work_function_of_slab_underside_eV": 4.15, "vacuum_level_change_on_adding_sheet_eV": 0.415, "rigid_work_of_separation_J_per_m2": 0.529, "spacing_between_outer_planes_A": 3.107}, "largest_force_eV_per_A": 0.02, "structure_from_learned_potential": {"cell_A": [[-11.876, 0.0, 0.0], [1.979, -17.141, 0.0], [0.0, 0.0, 28.702]], "symbols": ["Te", "Pt", "Te", "Te", "Pt", "Te", "Te", "Pt", "Te", "Te", "Pt", "Te", "Te", "Pt", "Te", "Te", "Pt", "Te", "Te", "Pt", "Te", "Te", "Pt", "Te", "Te", "Pt", "Te", "Te", "Pt", "Te", "Te", "Pt", "Te", "Te", "Pt", "Te", "Te", "Pt", "Te", "Te", "Pt", "Te", "Te", "Pt", "Te", "Sn", "Sn", "Sn", "Sn", "Sn", "Sn", "Sn", "Sn", "Sn", "Sn", "Sn", "Sn", "Sn", "Sn", "Sn", "Sn", "Sn", "Sn", "Sn", "Sn", "Sn", "Sn", "Sn", "Sn", "Sn", "Sn", "Sn", "Sn", "Sn", "Sn", "Sn", "Sn", "Sn", "Sn", "Sn", "Sn", "Sn", "Sn", "Sn", "Sn", "Sn", "Sn", "Sn", "Sn", "Sn", "Sn", "Sn", "Sn", "Sn", "Sn", "Sn", "Sn", "Sn", "Sn", "Sn", "Sn", "Sn", "Sn", "Sn", "Sn", "Sn", "Sn", "Sn", "Sn", "Sn", "Sn", "Sn", "Sn", "Sn", "Sn", "Sn", "Sn", "Sn", "Sn", "Sn", "Sn", "Sn", "Sn", "Sn", "Sn", "Sn", "Sn", "Sn", "Sn", "Sn", "Sn", "Sn", "Sn"], "positions_A": [[-14.611, -24.802, 21.64], [-14.611, -22.517, 20.212], [-12.601, -23.671, 18.792], [-16.585, -21.368, 21.642], [-16.588, -19.079, 20.217], [-14.602, -20.241, 18.78], [-10.638, -24.808, 21.684], [-10.652, -22.527, 20.259], [-8.661, -23.663, 18.851], [-12.646, -21.404, 21.68], [-12.647, -19.102, 20.249], [-10.661, -20.242, 18.861], [-14.617, -17.961, 21.655], [-14.61, -15.668, 20.239], [-12.631, -16.795, 18.812], [-16.57, -14.52, 21.68], [-16.582, -12.232, 20.238], [-14.605, -13.355, 18.813], [-6.661, -24.811, 21.656], [-6.688, -22.515, 20.232], [-4.72, -23.651, 18.767], [-8.661, -21.369, 21.702], [-8.678, -19.08, 20.254], [-6.726, -20.221, 18.814], [-10.668, -17.953, 21.695], [-10.66, -15.665, 20.264], [-8.693, -16.804, 18.817], [-12.641, -14.521, 21.691], [-12.635, -12.231, 20.257], [-10.646, -13.387, 18.823], [-14.62, -11.074, 21.68], [-14.593, -8.803, 20.236], [-12.628, -9.96, 18.809], [-6.691, -17.933, 21.661], [-6.684, -15.658, 20.243], [-4.703, -16.785, 18.782], [-8.671, -14.529, 21.691], [-8.679, -12.244, 20.26], [-6.674, -13.388, 18.826], [-10.664, -11.097, 21.681], [-10.648, -8.824, 20.246], [-8.668, -9.988, 18.816], [-6.684, -11.101, 21.675], [-6.683, -8.818, 20.211], [-4.713, -9.96, 18.787], [-0.013, -0.004, 15.748], [-6.345, -1.618, 15.693], [-0.755, -3.042, 15.812], [-6.998, -4.72, 15.737], [-1.479, -6.204, 15.728], [-7.752, -7.837, 15.703], [-2.202, -9.346, 15.686], [-8.514, -10.903, 15.801], [-2.882, -12.426, 15.78], [-9.192, -14.052, 15.729], [-3.62, -15.612, 15.718], [-3.334, -1.444, 15.704], [-9.592, -3.18, 15.774], [-4.012, -4.571, 15.724], [-10.332, -6.27, 15.816], [-4.728, -7.685, 15.773], [0.799, -9.302, 15.671], [-5.481, -10.86, 15.77], [0.137, -12.421, 15.72], [-6.18, -14.011, 15.792], [-0.594, -15.499, 15.818], [-8.873, 0.015, 15.7], [-3.149, -0.778, 12.812], [-9.446, -2.336, 12.812], [-3.868, -3.894, 12.812], [-10.166, -5.452, 12.812], [-4.588, -7.011, 12.812], [-10.886, -8.569, 12.812], [-5.308, -10.127, 12.812], [0.27, -11.686, 12.812], [-6.028, -13.244, 12.812], [-0.45, -14.802, 12.812], [-6.748, -16.361, 12.812], [-6.477, -2.336, 12.811], [-0.899, -3.894, 12.811], [-7.197, -5.453, 12.811], [-1.619, -7.011, 12.811], [-7.916, -8.569, 12.811], [-2.338, -10.128, 12.811], [-8.636, -11.686, 12.811], [-3.058, -13.244, 12.811], [-9.356, -14.802, 12.811], [-3.778, -16.361, 12.811], [-0.179, -0.778, 12.811], [-6.298, -1.555, 9.892], [-0.719, -3.114, 9.892], [-7.017, -4.672, 9.892], [-1.439, -6.23, 9.892], [-7.737, -7.788, 9.892], [-2.159, -9.347, 9.892], [-8.457, -10.905, 9.892], [-2.879, -12.463, 9.892], [-9.176, -14.022, 9.892], [-3.598, -15.58, 9.892], [-9.896, -17.138, 9.892], [-9.626, -3.114, 9.892], [-4.048, -4.672, 9.892], [-10.346, -6.23, 9.892], [-4.768, -7.789, 9.892], [0.81, -9.347, 9.892], [-5.487, -10.905, 9.892], [0.091, -12.464, 9.892], [-6.207, -14.022, 9.892], [-0.629, -15.58, 9.892], [-6.927, -17.138, 9.892], [-3.328, -1.556, 9.892], [-9.446, -2.333, 7.001], [-3.868, -3.891, 7.001], [-10.166, -5.45, 7.001], [-4.588, -7.008, 7.001], [-10.886, -8.566, 7.001], [-5.308, -10.124, 7.001], [0.27, -11.683, 7.001], [-6.027, -13.241, 7.001], [-0.449, -14.799, 7.001], [-6.747, -16.358, 7.001], [-3.148, -0.775, 7.001], [-0.899, -3.892, 7.0], [-7.196, -5.45, 7.0], [-1.618, -7.008, 7.0], [-7.916, -8.566, 7.0], [-2.338, -10.125, 7.0], [-8.636, -11.683, 7.0], [-3.058, -13.241, 7.0], [-9.356, -14.8, 7.0], [-3.778, -16.358, 7.0], [-0.179, -0.775, 7.0], [-6.477, -2.333, 7.0]]}, "structure_after_dft": {"cell_A": [[-11.876, 0.0, 0.0], [1.979, -17.141, 0.0], [0.0, 0.0, 28.702]], "symbols": ["Te", "Pt", "Te", "Te", "Pt", "Te", "Te", "Pt", "Te", "Te", "Pt", "Te", "Te", "Pt", "Te", "Te", "Pt", "Te", "Te", "Pt", "Te", "Te", "Pt", "Te", "Te", "Pt", "Te", "Te", "Pt", "Te", "Te", "Pt", "Te", "Te", "Pt", "Te", "Te", "Pt", "Te", "Te", "Pt", "Te", "Te", "Pt", "Te", "Sn", "Sn", "Sn", "Sn", "Sn", "Sn", "Sn", "Sn", "Sn", "Sn", "Sn", "Sn", "Sn", "Sn", "Sn", "Sn", "Sn", "Sn", "Sn", "Sn", "Sn", "Sn", "Sn", "Sn", "Sn", "Sn", "Sn", "Sn", "Sn", "Sn", "Sn", "Sn", "Sn", "Sn", "Sn", "Sn", "Sn", "Sn", "Sn", "Sn", "Sn", "Sn", "Sn", "Sn", "Sn", "Sn", "Sn", "Sn", "Sn", "Sn", "Sn", "Sn", "Sn", "Sn", "Sn", "Sn", "Sn", "Sn", "Sn", "Sn", "Sn", "Sn", "Sn", "Sn", "Sn", "Sn", "Sn", "Sn", "Sn", "Sn", "Sn", "Sn", "Sn", "Sn", "Sn", "Sn", "Sn", "Sn", "Sn", "Sn", "Sn", "Sn", "Sn", "Sn", "Sn", "Sn", "Sn", "Sn"], "positions_A": [[-14.615, -24.804, 21.64], [-14.617, -22.52, 20.231], [-12.625, -23.68, 18.829], [-16.594, -21.38, 21.642], [-16.594, -19.09, 20.241], [-14.607, -20.24, 18.82], [-10.655, -24.816, 21.681], [-10.661, -22.534, 20.272], [-8.675, -23.672, 18.881], [-12.651, -21.408, 21.679], [-12.646, -19.109, 20.265], [-10.669, -20.252, 18.888], [-14.619, -17.967, 21.655], [-14.614, -15.679, 20.253], [-12.636, -16.808, 18.842], [-16.576, -14.524, 21.67], [-16.59, -12.239, 20.244], [-14.606, -13.373, 18.851], [-6.669, -24.813, 21.653], [-6.696, -22.526, 20.244], [-4.72, -23.661, 18.804], [-8.668, -21.376, 21.681], [-8.679, -19.091, 20.249], [-6.71, -20.233, 18.841], [-10.664, -17.96, 21.676], [-10.66, -15.674, 20.269], [-8.688, -16.805, 18.843], [-12.642, -14.534, 21.682], [-12.642, -12.24, 20.276], [-10.656, -13.389, 18.858], [-14.632, -11.086, 21.674], [-14.602, -8.813, 20.25], [-12.63, -9.972, 18.852], [-6.702, -17.94, 21.651], [-6.69, -15.658, 20.254], [-4.718, -16.797, 18.823], [-8.675, -14.534, 21.676], [-8.685, -12.242, 20.272], [-6.691, -13.383, 18.854], [-10.667, -11.106, 21.682], [-10.654, -8.824, 20.274], [-8.681, -9.97, 18.854], [-6.687, -11.105, 21.664], [-6.688, -8.821, 20.232], [-4.716, -9.959, 18.822], [-0.05, -0.056, 15.734], [-6.352, -1.646, 15.683], [-0.796, -3.095, 15.772], [-7.017, -4.741, 15.748], [-1.433, -6.252, 15.727], [-7.745, -7.918, 15.721], [-2.206, -9.354, 15.687], [-8.547, -10.992, 15.755], [-2.876, -12.422, 15.765], [-9.195, -14.116, 15.747], [-3.584, -15.659, 15.712], [-3.34, -1.4, 15.72], [-9.626, -3.134, 15.741], [-3.98, -4.576, 15.731], [-10.263, -6.229, 15.771], [-4.722, -7.654, 15.784], [0.822, -9.259, 15.677], [-5.506, -10.881, 15.745], [0.162, -12.36, 15.725], [-6.149, -14.06, 15.749], [-0.562, -15.432, 15.812], [-8.886, 0.01, 15.708], [-3.149, -0.778, 12.814], [-9.446, -2.336, 12.814], [-3.868, -3.894, 12.814], [-10.166, -5.452, 12.814], [-4.588, -7.011, 12.814], [-10.886, -8.569, 12.814], [-5.308, -10.127, 12.814], [0.27, -11.686, 12.814], [-6.028, -13.244, 12.814], [-0.45, -14.802, 12.814], [-6.748, -16.361, 12.814], [-6.477, -2.336, 12.813], [-0.899, -3.894, 12.813], [-7.197, -5.453, 12.813], [-1.619, -7.011, 12.813], [-7.916, -8.569, 12.813], [-2.338, -10.128, 12.813], [-8.636, -11.686, 12.813], [-3.058, -13.244, 12.813], [-9.356, -14.802, 12.813], [-3.778, -16.361, 12.813], [-0.179, -0.778, 12.813], [-6.298, -1.555, 9.875], [-0.719, -3.114, 9.875], [-7.017, -4.672, 9.875], [-1.439, -6.23, 9.875], [-7.737, -7.788, 9.875], [-2.159, -9.347, 9.875], [-8.457, -10.905, 9.875], [-2.879, -12.463, 9.875], [-9.176, -14.022, 9.875], [-3.598, -15.58, 9.875], [-9.896, -17.138, 9.875], [-9.626, -3.114, 9.874], [-4.048, -4.672, 9.874], [-10.346, -6.23, 9.874], [-4.768, -7.789, 9.874], [0.81, -9.347, 9.874], [-5.487, -10.905, 9.874], [0.091, -12.464, 9.874], [-6.207, -14.022, 9.874], [-0.629, -15.58, 9.874], [-6.927, -17.138, 9.874], [-3.328, -1.556, 9.874], [-9.446, -2.333, 6.987], [-3.868, -3.891, 6.987], [-10.166, -5.45, 6.987], [-4.588, -7.008, 6.987], [-10.886, -8.566, 6.987], [-5.308, -10.124, 6.987], [0.27, -11.683, 6.987], [-6.027, -13.241, 6.987], [-0.449, -14.799, 6.987], [-6.747, -16.358, 6.987], [-3.148, -0.775, 6.987], [-0.899, -3.892, 6.987], [-7.196, -5.45, 6.987], [-1.618, -7.008, 6.987], [-7.916, -8.566, 6.987], [-2.338, -10.125, 6.987], [-8.636, -11.683, 6.987], [-3.058, -13.241, 6.987], [-9.356, -14.8, 6.987], [-3.778, -16.358, 6.987], [-0.179, -0.775, 6.987], [-6.477, -2.333, 6.987]]}}, {"contact_thickness": "5 planes", "contact_strains": [0.0244, -0.0251], "area_A2": 203.57, "weight": 0.5, "values": {"electron_barrier_eV": null, "hole_barrier_eV": null, "work_function_of_slab_underside_eV": 4.255, "vacuum_level_change_on_adding_sheet_eV": 0.229, "rigid_work_of_separation_J_per_m2": 0.578, "spacing_between_outer_planes_A": 2.981}, "largest_force_eV_per_A": 0.015, "structure_from_learned_potential": {"cell_A": [[-11.876, 0.0, 0.0], [1.979, -17.141, 0.0], [0.0, 0.0, 31.638]], "symbols": ["Te", "Pt", "Te", "Te", "Pt", "Te", "Te", "Pt", "Te", "Te", "Pt", "Te", "Te", "Pt", "Te", "Te", "Pt", "Te", "Te", "Pt", "Te", "Te", "Pt", "Te", "Te", "Pt", "Te", "Te", "Pt", "Te", "Te", "Pt", "Te", "Te", "Pt", "Te", "Te", "Pt", "Te", "Te", "Pt", "Te", "Te", "Pt", "Te", "Sn", "Sn", "Sn", "Sn", "Sn", "Sn", "Sn", "Sn", "Sn", "Sn", "Sn", "Sn", "Sn", "Sn", "Sn", "Sn", "Sn", "Sn", "Sn", "Sn", "Sn", "Sn", "Sn", "Sn", "Sn", "Sn", "Sn", "Sn", "Sn", "Sn", "Sn", "Sn", "Sn", "Sn", "Sn", "Sn", "Sn", "Sn", "Sn", "Sn", "Sn", "Sn", "Sn", "Sn", "Sn", "Sn", "Sn", "Sn", "Sn", "Sn", "Sn", "Sn", "Sn", "Sn", "Sn", "Sn", "Sn", "Sn", "Sn", "Sn", "Sn", "Sn", "Sn", "Sn", "Sn", "Sn", "Sn", "Sn", "Sn", "Sn", "Sn", "Sn", "Sn", "Sn", "Sn", "Sn", "Sn", "Sn", "Sn", "Sn", "Sn", "Sn", "Sn", "Sn", "Sn", "Sn", "Sn", "Sn", "Sn", "Sn", "Sn", "Sn", "Sn", "Sn", "Sn", "Sn", "Sn", "Sn", "Sn", "Sn", "Sn", "Sn", "Sn", "Sn", "Sn", "Sn", "Sn", "Sn", "Sn", "Sn"], "positions_A": [[-14.609, -24.801, 24.576], [-14.608, -22.516, 23.148], [-12.599, -23.67, 21.728], [-16.582, -21.368, 24.578], [-16.586, -19.078, 23.154], [-14.6, -20.24, 21.717], [-10.636, -24.807, 24.62], [-10.65, -22.526, 23.194], [-8.658, -23.662, 21.788], [-12.644, -21.403, 24.616], [-12.644, -19.101, 23.185], [-10.658, -20.24, 21.796], [-14.615, -17.96, 24.591], [-14.608, -15.667, 23.175], [-12.628, -16.795, 21.749], [-16.568, -14.519, 24.615], [-16.579, -12.231, 23.174], [-14.602, -13.355, 21.749], [-6.659, -24.81, 24.593], [-6.685, -22.514, 23.169], [-4.718, -23.651, 21.705], [-8.659, -21.368, 24.638], [-8.676, -19.079, 23.19], [-6.723, -20.22, 21.75], [-10.665, -17.952, 24.631], [-10.657, -15.664, 23.201], [-8.689, -16.803, 21.755], [-12.639, -14.521, 24.627], [-12.633, -12.23, 23.194], [-10.644, -13.386, 21.761], [-14.618, -11.074, 24.615], [-14.591, -8.802, 23.172], [-12.625, -9.959, 21.747], [-6.688, -17.932, 24.598], [-6.682, -15.657, 23.18], [-4.701, -16.785, 21.719], [-8.668, -14.528, 24.628], [-8.677, -12.243, 23.197], [-6.672, -13.387, 21.763], [-10.661, -11.096, 24.618], [-10.646, -8.823, 23.183], [-8.666, -9.988, 21.753], [-6.681, -11.1, 24.611], [-6.68, -8.817, 23.148], [-4.71, -9.959, 21.724], [-0.012, -0.006, 18.681], [-6.346, -1.622, 18.629], [-0.756, -3.041, 18.747], [-6.999, -4.725, 18.672], [-1.476, -6.201, 18.659], [-7.751, -7.846, 18.638], [-2.202, -9.345, 18.619], [-8.516, -10.907, 18.737], [-2.88, -12.423, 18.714], [-9.193, -14.055, 18.662], [-3.618, -15.613, 18.651], [-3.334, -1.436, 18.64], [-9.592, -3.18, 18.707], [-4.011, -4.568, 18.658], [-10.328, -6.268, 18.752], [-4.727, -7.683, 18.707], [0.8, -9.294, 18.607], [-5.482, -10.863, 18.702], [0.14, -12.413, 18.655], [-6.18, -14.014, 18.726], [-0.591, -15.49, 18.752], [-8.872, 0.016, 18.634], [-3.149, -0.778, 15.747], [-9.446, -2.336, 15.747], [-3.868, -3.894, 15.747], [-10.166, -5.452, 15.747], [-4.588, -7.011, 15.747], [-10.886, -8.569, 15.747], [-5.308, -10.127, 15.747], [0.27, -11.686, 15.747], [-6.028, -13.244, 15.747], [-0.45, -14.802, 15.747], [-6.748, -16.361, 15.747], [-6.477, -2.336, 15.746], [-0.899, -3.894, 15.746], [-7.197, -5.453, 15.746], [-1.619, -7.011, 15.746], [-7.916, -8.569, 15.746], [-2.338, -10.128, 15.746], [-8.636, -11.686, 15.746], [-3.058, -13.244, 15.746], [-9.356, -14.802, 15.746], [-3.778, -16.361, 15.746], [-0.179, -0.778, 15.746], [-6.298, -1.555, 12.826], [-0.719, -3.114, 12.826], [-7.017, -4.672, 12.826], [-1.439, -6.23, 12.826], [-7.737, -7.788, 12.826], [-2.159, -9.347, 12.826], [-8.457, -10.905, 12.826], [-2.879, -12.463, 12.826], [-9.176, -14.022, 12.826], [-3.598, -15.58, 12.826], [-9.896, -17.138, 12.826], [-9.626, -3.114, 12.825], [-4.048, -4.672, 12.825], [-10.346, -6.23, 12.825], [-4.768, -7.789, 12.825], [0.81, -9.347, 12.825], [-5.487, -10.905, 12.825], [0.091, -12.464, 12.825], [-6.207, -14.022, 12.825], [-0.629, -15.58, 12.825], [-6.927, -17.138, 12.825], [-3.328, -1.556, 12.825], [-9.446, -2.333, 9.892], [-3.868, -3.891, 9.892], [-10.166, -5.45, 9.892], [-4.588, -7.008, 9.892], [-10.886, -8.566, 9.892], [-5.308, -10.124, 9.892], [0.27, -11.683, 9.892], [-6.027, -13.241, 9.892], [-0.449, -14.799, 9.892], [-6.747, -16.358, 9.892], [-3.148, -0.775, 9.892], [-0.899, -3.892, 9.891], [-7.196, -5.45, 9.891], [-1.618, -7.008, 9.891], [-7.916, -8.566, 9.891], [-2.338, -10.125, 9.891], [-8.636, -11.683, 9.891], [-3.058, -13.241, 9.891], [-9.356, -14.8, 9.891], [-3.778, -16.358, 9.891], [-0.179, -0.775, 9.891], [-6.477, -2.333, 9.891], [-0.719, -3.111, 7.001], [-7.017, -4.669, 7.001], [-1.439, -6.227, 7.001], [-7.737, -7.786, 7.001], [-2.159, -9.344, 7.001], [-8.456, -10.902, 7.001], [-2.878, -12.46, 7.001], [-9.176, -14.019, 7.001], [-3.598, -15.577, 7.001], [-9.896, -17.135, 7.001], [-6.297, -1.552, 7.001], [-4.047, -4.669, 7.0], [-10.345, -6.227, 7.0], [-4.767, -7.786, 7.0], [0.811, -9.344, 7.0], [-5.487, -10.902, 7.0], [0.091, -12.461, 7.0], [-6.207, -14.019, 7.0], [-0.629, -15.577, 7.0], [-6.926, -17.136, 7.0], [-3.328, -1.552, 7.0], [-9.626, -3.111, 7.0]]}, "structure_after_dft": {"cell_A": [[-11.876, 0.0, 0.0], [1.979, -17.141, 0.0], [0.0, 0.0, 31.638]], "symbols": ["Te", "Pt", "Te", "Te", "Pt", "Te", "Te", "Pt", "Te", "Te", "Pt", "Te", "Te", "Pt", "Te", "Te", "Pt", "Te", "Te", "Pt", "Te", "Te", "Pt", "Te", "Te", "Pt", "Te", "Te", "Pt", "Te", "Te", "Pt", "Te", "Te", "Pt", "Te", "Te", "Pt", "Te", "Te", "Pt", "Te", "Te", "Pt", "Te", "Sn", "Sn", "Sn", "Sn", "Sn", "Sn", "Sn", "Sn", "Sn", "Sn", "Sn", "Sn", "Sn", "Sn", "Sn", "Sn", "Sn", "Sn", "Sn", "Sn", "Sn", "Sn", "Sn", "Sn", "Sn", "Sn", "Sn", "Sn", "Sn", "Sn", "Sn", "Sn", "Sn", "Sn", "Sn", "Sn", "Sn", "Sn", "Sn", "Sn", "Sn", "Sn", "Sn", "Sn", "Sn", "Sn", "Sn", "Sn", "Sn", "Sn", "Sn", "Sn", "Sn", "Sn", "Sn", "Sn", "Sn", "Sn", "Sn", "Sn", "Sn", "Sn", "Sn", "Sn", "Sn", "Sn", "Sn", "Sn", "Sn", "Sn", "Sn", "Sn", "Sn", "Sn", "Sn", "Sn", "Sn", "Sn", "Sn", "Sn", "Sn", "Sn", "Sn", "Sn", "Sn", "Sn", "Sn", "Sn", "Sn", "Sn", "Sn", "Sn", "Sn", "Sn", "Sn", "Sn", "Sn", "Sn", "Sn", "Sn", "Sn", "Sn", "Sn", "Sn", "Sn", "Sn", "Sn", "Sn", "Sn", "Sn"], "positions_A": [[-14.605, -24.795, 24.48], [-14.621, -22.516, 23.065], [-12.629, -23.666, 21.653], [-16.599, -21.379, 24.485], [-16.589, -19.085, 23.081], [-14.611, -20.243, 21.65], [-10.639, -24.799, 24.518], [-10.654, -22.523, 23.106], [-8.672, -23.67, 21.728], [-12.653, -21.419, 24.517], [-12.642, -19.116, 23.099], [-10.656, -20.241, 21.735], [-14.609, -17.967, 24.489], [-14.604, -15.682, 23.081], [-12.632, -16.81, 21.664], [-16.554, -14.526, 24.51], [-16.578, -12.236, 23.08], [-14.604, -13.372, 21.689], [-6.649, -24.817, 24.502], [-6.694, -22.529, 23.084], [-4.722, -23.666, 21.628], [-8.658, -21.365, 24.53], [-8.668, -19.085, 23.087], [-6.701, -20.238, 21.686], [-10.66, -17.949, 24.507], [-10.655, -15.674, 23.082], [-8.672, -16.805, 21.656], [-12.629, -14.524, 24.505], [-12.642, -12.232, 23.093], [-10.65, -13.387, 21.663], [-14.626, -11.064, 24.507], [-14.587, -8.797, 23.082], [-12.626, -9.954, 21.669], [-6.694, -17.917, 24.488], [-6.678, -15.643, 23.084], [-4.719, -16.797, 21.647], [-8.678, -14.531, 24.5], [-8.685, -12.237, 23.096], [-6.683, -13.371, 21.691], [-10.673, -11.108, 24.507], [-10.645, -8.821, 23.111], [-8.669, -9.959, 21.689], [-6.685, -11.12, 24.504], [-6.676, -8.826, 23.074], [-4.706, -9.944, 21.658], [-0.047, -0.06, 18.699], [-6.339, -1.675, 18.639], [-0.796, -3.126, 18.691], [-7.016, -4.757, 18.73], [-1.462, -6.315, 18.678], [-7.76, -7.902, 18.698], [-2.194, -9.42, 18.664], [-8.54, -10.995, 18.698], [-2.897, -12.489, 18.689], [-9.201, -14.127, 18.722], [-3.613, -15.689, 18.66], [-3.326, -1.391, 18.656], [-9.608, -3.081, 18.687], [-3.974, -4.569, 18.675], [-10.295, -6.196, 18.694], [-4.71, -7.682, 18.804], [0.83, -9.243, 18.624], [-5.491, -10.84, 18.685], [0.157, -12.352, 18.68], [-6.162, -14.018, 18.673], [-0.578, -15.438, 18.768], [-8.864, 0.033, 18.717], [-3.149, -0.778, 15.745], [-9.446, -2.336, 15.745], [-3.868, -3.894, 15.745], [-10.166, -5.452, 15.745], [-4.588, -7.011, 15.745], [-10.886, -8.569, 15.745], [-5.308, -10.127, 15.745], [0.27, -11.686, 15.745], [-6.028, -13.244, 15.745], [-0.45, -14.802, 15.745], [-6.748, -16.361, 15.745], [-6.477, -2.336, 15.744], [-0.899, -3.894, 15.744], [-7.197, -5.453, 15.744], [-1.619, -7.011, 15.744], [-7.916, -8.569, 15.744], [-2.338, -10.128, 15.744], [-8.636, -11.686, 15.744], [-3.058, -13.244, 15.744], [-9.356, -14.802, 15.744], [-3.778, -16.361, 15.744], [-0.179, -0.778, 15.744], [-6.298, -1.555, 12.866], [-0.719, -3.114, 12.866], [-7.017, -4.672, 12.866], [-1.439, -6.23, 12.866], [-7.737, -7.788, 12.866], [-2.159, -9.347, 12.866], [-8.457, -10.905, 12.866], [-2.879, -12.463, 12.866], [-9.176, -14.022, 12.866], [-3.598, -15.58, 12.866], [-9.896, -17.138, 12.866], [-9.626, -3.114, 12.866], [-4.048, -4.672, 12.866], [-10.346, -6.23, 12.866], [-4.768, -7.789, 12.866], [0.81, -9.347, 12.866], [-5.487, -10.905, 12.866], [0.091, -12.464, 12.866], [-6.207, -14.022, 12.866], [-0.629, -15.58, 12.866], [-6.927, -17.138, 12.866], [-3.328, -1.556, 12.866], [-9.446, -2.333, 9.946], [-3.868, -3.891, 9.946], [-10.166, -5.45, 9.946], [-4.588, -7.008, 9.946], [-10.886, -8.566, 9.946], [-5.308, -10.124, 9.946], [0.27, -11.683, 9.946], [-6.027, -13.241, 9.946], [-0.449, -14.799, 9.946], [-6.747, -16.358, 9.946], [-3.148, -0.775, 9.946], [-0.899, -3.892, 9.946], [-7.196, -5.45, 9.946], [-1.618, -7.008, 9.946], [-7.916, -8.566, 9.946], [-2.338, -10.125, 9.946], [-8.636, -11.683, 9.946], [-3.058, -13.241, 9.946], [-9.356, -14.8, 9.946], [-3.778, -16.358, 9.946], [-0.179, -0.775, 9.946], [-6.477, -2.333, 9.946], [-0.719, -3.111, 7.076], [-7.017, -4.669, 7.076], [-1.439, -6.227, 7.076], [-7.737, -7.786, 7.076], [-2.159, -9.344, 7.076], [-8.456, -10.902, 7.076], [-2.878, -12.46, 7.076], [-9.176, -14.019, 7.076], [-3.598, -15.577, 7.076], [-9.896, -17.135, 7.076], [-6.297, -1.552, 7.076], [-4.047, -4.669, 7.076], [-10.345, -6.227, 7.076], [-4.767, -7.786, 7.076], [0.811, -9.344, 7.076], [-5.487, -10.902, 7.076], [0.091, -12.461, 7.076], [-6.207, -14.019, 7.076], [-0.629, -15.577, 7.076], [-6.926, -17.136, 7.076], [-3.328, -1.552, 7.076], [-9.626, -3.111, 7.076]]}}], "notes_on_the_results": {"why_null": "Values of electron_barrier_eV and hole_barrier_eV that aren't known to be sound are left out."}, "run_times": ["starting structure from the learned potential PET-MAD, 2 runs (133 to 155 atoms): 43 to 87 s each on 16 vCPUs (AMD EPYC).", "r²SCAN+rVV10 relaxation in our DFT code, 2 runs (133 to 155 atoms): 931 to 2,790 s each on 60 vCPUs (Intel Xeon).", "r²SCAN+rVV10 single point in our DFT code, 2 runs (133 to 155 atoms): 310 to 381 s each on 60 vCPUs (AMD EPYC).", "r²SCAN+rVV10 single points on the whole and its two parts in our DFT code, 2 runs (133 to 155 atoms): 273 to 374 s each on 60 vCPUs (Intel Xeon).", "single point in r²SCAN+rVV10, in our DFT code (88 atoms): 228 s on 16 vCPUs (Intel Xeon).", "single point in r²SCAN+rVV10, in our DFT code (110 atoms): 87 s on 32 vCPUs (AMD EPYC)."]}